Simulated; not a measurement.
{"formula": "Cs2PuF6", "space_group": "P-3m1", "property": "Bader charges", "method": {"name": "r²SCAN+U (U = 1 eV on Pu), with Bader's analysis of the density", "program": "our DFT code", "known_error": "In our tests on over 100 crystals, our DFT code's and VASP's mean charges of an element differed by 0.01 e in the median, and by about 0.3 e at most, in perchlorates, where our DFT code's match a calculation with all the electrons."}, "notes": ["A Bader charge is not an oxidation state: in a salt it's usually smaller, and in an alloy it also counts how the atoms share the space.", "Our own script averages the atoms' charges, and gives any maximum of the density on a bond between two like atoms of a non-metal or metalloid to those atoms.", "The values leave out spin–orbit coupling.", "The remaining notes are on the crystal's structure and ground state.", "With spin–orbit coupling a gap in r²SCAN+U is usually too narrow, so it needn't be nearer the real one than the gap without.", "r²SCAN+U can choose the wrong magnetic order, or give one to a crystal that really has none."], "caution": "The crystal's structure or ground state is in some doubt; see the notes after the results.", "structure": {"cell": {"a": 6.622, "c": 4.917}, "sites": [["Cs", "2d", "1/3", "2/3", 0.2955], ["Pu", "1a", 0, 0, 0], ["F", "6i", 0.1602, 0.8398, 0.7685]], "relaxed_in": "r²SCAN+U (U = 1 eV on Pu)", "starting_structure": "a calculated one, made by putting other elements into a structure from the Materials Project or the Crystallography Open Database and relaxing it with the learned potential PET-OMat"}, "values": {"mean_charges_e": {"Cs": 0.93, "Pu": 2.7, "F": -0.76}, "mean_basin_volumes_Å3": {"Cs": 34.5, "Pu": 16.3, "F": 16.9}}, "ground_state": {"method": "r²SCAN+U", "program": "our DFT code", "energy_above_hull_meV_per_atom": 0, "magnetic_order": "ferromagnetic", "kind_of_order_is_decided_in_this_method": false}, "notes_on_the_results": {"notes": ["The remaining notes are on the crystal's structure and ground state.", "The ground state's moments on plutonium are the spins alone, without the orbital moments that spin–orbit coupling brings. The real moments on plutonium, and their order, may be quite different, or they may vanish.", "The magnetic order is undecided, since the lowest states are too close to rank with confidence.", "An order of the f orbitals strains the crystal by up to 0.5% and shifts atoms by up to 0.04 Å, which is averaged out in the structure that is given."]}, "run_times": {"this_property": ["Our DFT code, r²SCAN+U single point with Bader charges (9 atoms, 192 k-points, spin-polarised): 17 s on 16 vCPUs (Intel Xeon)."]}}